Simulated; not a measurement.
{"formula": "Sr4SbAt5", "space_group": "C2/m", "property": "Mössbauer parameters", "of": {"nucleus": "121Sb"}, "method": {"name": "r²SCAN+rVV10", "program": "dft", "known_error": "In our tests its isomer shifts missed 16 measured ones by 0.5 mm/s on average, and its quadrupole couplings missed 83 measured ones of various elements, three of them Sb's, by 10% in the median."}, "notes": ["The parameters are for atoms at rest. Velocities are for the γ ray of 37.13 keV. The coupling is eQVzz, for the ground level's tabulated quadrupole moment Q of −543 mb (Stone, IAEA, INDC(NDS)-0833, 2021).", "The isomer shift is against InSb, from the density at the nucleus by a straight line that is fitted to the measured shifts of 16 sites. In our tests that line put InSb itself at +0.47 mm/s, and not at zero. How well it ranks similar crystals hasn't been tested.", "Spin–orbit coupling is left out, which can move the gradients at and beside Sb and At. In our tests it moved some heavy elements' by next to nothing, and Bi's in Bi₂Se₃ by over half.", "The remaining notes are on the crystal's structure and ground state.", "Nearly all the compounds of At from which the hull is built are copies of like elements' compounds, so a missing competing phase is likelier than usual.", "Spin–orbit coupling, left out unless a result names it, is strong in At. In our r²SCAN tests it raised four astatides' formation energies by 0.2 eV per At atom, lowered KAtF₄'s by as much, and narrowed the astatides' gaps by up to 0.9 eV.", "The gap in r²SCAN+rVV10 is typically 20 to 30% too narrow, by our tests.", "With spin–orbit coupling a gap in r²SCAN+rVV10 is usually too narrow, so it needn't be nearer the real one than the gap without."], "structure": {"cell": {"a": 20.842, "b": 4.797, "c": 9.408, "beta": 104.95}, "sites": [["Sr", "4i", 0.1607, 0, 0.093], ["Sr", "4i", 0.4951, 0, 0.7632], ["Sb", "2a", 0, 0, 0], ["At", "2c", 0, 0, 0.5], ["At", "4i", 0.3265, 0, 0.65], ["At", "4i", 0.3319, 0, 0.1674]], "relaxed_in": "r²SCAN+rVV10", "starting_structure": "a guess, made by putting other elements into another crystal's structure, with its cell estimated from like compounds, by learned potentials and a fit to DFT's volumes"}, "values": {"sites": {"Sb": {"isomer_shift_mm_per_s": 1.57, "quadrupole_coupling_mm_per_s": -0.7, "Vzz_1e21_V_per_m2": 1.59, "asymmetry": 0.69, "Vzz_axis": "at 42° to its shortest bond (to Sr)"}}}, "ground_state": {"method": "r²SCAN+rVV10", "program": "dft", "energy_above_hull_meV_per_atom": 7, "magnetic_order": "none"}, "notes_on_the_results": {"notes": ["By Löwdin's projections, Sb's valence shell holds 1.47 s and 4.18 p electrons, of which the p orbital along the axis of Vzz holds 1.40 electrons, and the two across it 1.39 each on average. These counts move charge from anions to cations, so they compare only between sites with like neighbours, and to about 0.03 electron. In our tests an imbalance of under 0.2 electron followed the gradient poorly. In a few test crystals an s electron was worth about −19 mm/s of shift, and a p electron +1."]}, "run_times": {"this_property": ["r²SCAN+rVV10 single point with electric field gradients (10 atoms, 96 k-points): 39 s on 16 vCPUs (Intel Xeon).", "r²SCAN+rVV10 single point (10 atoms, 96 k-points): 49 s on 16 vCPUs (Intel Xeon).", "Together these used 23 vCPU-minutes."]}}